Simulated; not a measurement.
{"formula": "CaMg2In", "space_group": "F-43m", "property": "relaxed structure and formation energy", "method": {"name": "r²SCAN", "program": "dft", "known_error": "On alloys and other crystals with few anions or none in our tests, it missed measured formation enthalpies by 0.05 eV per atom and volumes by 1.5% on average. Its competing phases and elements may have used any of our builds. Put on one zero, their energies agreed within 0.13 meV per atom in nine of ten, but about one magnetic run in fifty ended in another state."}, "notes": ["A learned potential took the relaxation's first steps, and DFT finished it. No distortion of lower symmetry was looked for, except any that an order of spins or orbitals brings, so the crystal may be unstable against one.", "The hull is built from a list of measured and predicted phases of these elements, in the same method. Most of those were relaxed by a learned potential and then loosely by DFT, which in a few left the potential's cell as it was.", "The states at the Fermi level are averaged over about 0.1 eV.", "A label such as Mg1 counts that element's sites, in the structure's order.", "The formation energy is relative to fcc Ca, hcp Mg and tetragonal In."], "structure": {"cell": {"a": 7.352}, "sites": [["Ca", "4a", 0, 0, 0], ["Mg", "4b", 0.5, 0.5, 0.5], ["Mg", "4c", 0.25, 0.25, 0.25], ["In", "4d", 0.75, 0.75, 0.75]], "relaxed_in": "r²SCAN", "before_relaxation": {"source": "a calculated one from the Alexandria database", "space_group": "F-43m", "cell": {"a": 7.383}, "sites": [["Ca", "4a", 0, 0, 0], ["Mg", "4b", 0.5, 0.5, 0.5], ["Mg", "4c", 0.25, 0.25, 0.25], ["In", "4d", 0.75, 0.75, 0.75]]}}, "values": {"formation_energy_eV_per_atom": -0.262, "energy_above_hull_meV_per_atom": 52, "cohesive_energy_eV_per_atom": 2.24, "band_gap_eV": 0.0, "states_at_fermi_level_per_eV_per_atom": 0.3, "unenhanced_sommerfeld_coefficient_mJ_per_K2_per_mol_of_atoms": 0.71, "density_g_per_cm3": 3.4, "volume_Å3_per_atom": 24.83, "magnetic_order": "none", "dimensions_of_bonding": 3, "is_polar": false, "nearest_neighbours_Å": {"Ca–In": 3.18, "Ca–Mg": 3.18, "Mg–Mg": 3.18}, "neighbours": {"Ca": "10 Mg (4 at 3.18 and 6 at 3.68 Å) and 4 In at 3.18 Å", "Mg1": "4 Mg at 3.18 Å, 4 In at 3.18 Å and 6 Ca at 3.68 Å", "Mg2": "4 Mg at 3.18 Å, 4 Ca at 3.18 Å and 6 In at 3.68 Å", "In": "4 Ca at 3.18 Å and 10 Mg (4 at 3.18 and 6 at 3.68 Å)"}, "lowest_mixture_of_other_formulas": [{"formula": "CaMgIn", "space_group": "P-62m", "share_of_atoms": 0.75, "formation_energy_eV_per_atom": -0.419, "structure_is_from": "OQMD"}, {"formula": "Mg", "share_of_atoms": 0.25}], "energy_above_that_mixture_meV_per_atom": 52}, "notes_on_the_results": {"notes": ["Another structure of this formula, one from Alexandria in space group Pmmn, lies 22 meV per atom below the crystal. That structure has a formation energy of −0.285 eV per atom and 26.3 Å³ per atom, and is listed with 8 atoms in its primitive cell. On its own mesh of k-points, that structure's gap is zero in r²SCAN.", "No lower state came from starting with parallel or opposed spins."]}, "run_times": {"relaxation_and_ground_state": ["The learned potential PET-MAD, first guess at the structure, which DFT may not use (4 atoms): 9 s on 4 vCPUs (AMD EPYC).", "r²SCAN single point, 8 runs: from 4 s (4 atoms, 7×7×7 k-mesh, light settings) to 18 s (8 atoms, 256 k-points, spin-polarised, light settings) on 4 vCPUs (Intel Xeon), summing to 75 s.", "r²SCAN relaxation, 2 runs (4 atoms): 8 s (7×7×7 k-mesh, 2 steps) and 19 s (13×13×13 k-mesh, 4 steps) on 4 vCPUs (Intel Xeon).", "r²SCAN single point with band energies (4 atoms, 432 k-points, bands at 96 k-points): 17 s on 4 vCPUs (Intel Xeon).", "Together these used 8.5 vCPU-minutes."]}}